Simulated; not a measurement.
{"formula": "Tl4V2O7", "space_group": "P-3m1", "property": "large polarons", "method": {"name": "r²SCAN, by Fröhlich's model and Feynman's solution of it, from the band masses, the Born charges and the vibrations at Γ", "program": "dft", "known_error": "In our tests on six simple semiconductors and halides, the electrons' coupling lay within 20% of the value that follows from measurements in five (listed by Devreese, arXiv:cond-mat/0004497) and was half of it in CuCl (whose measured phonon we took from memory), and holes, edges of d or f bands and compounds of Pb, Bi or Po weren't tested."}, "notes": ["Spin–orbit coupling is left out. Where an edge is made of the levels of Tl, other than s levels, it can change that carrier's mass severalfold, and the other values change with the mass.", "Masses are in electron masses, at the polar phonons' energy from each band edge, and α is the Fröhlich coupling. The model leaves out short-range forces, which can trap a carrier whatever its α.", "The remaining notes are on the crystal's structure and ground state.", "In our tests on thirteen oxides of pentavalent V, the gap in r²SCAN was from 13% narrower than the measured one to 30% wider, and more often wider.", "With spin–orbit coupling a gap in r²SCAN is usually too narrow, so it needn't be nearer the real one than the gap without."], "caution": "Some of these results are doubtful; see the notes after them.", "values": {"electron_frohlich_coupling": null, "electron_polaron_binding_meV": null, "electron_polaron_mass_m_e": null, "hole_frohlich_coupling": null, "hole_polaron_binding_meV": null, "hole_polaron_mass_m_e": null, "mean_longitudinal_polar_phonon_meV": null}, "structure": {"cell": {"a": 5.955, "c": 7.734}, "sites": [["Tl", "2d", "1/3", "2/3", 0.0873], ["Tl", "2d", "1/3", "2/3", 0.5778], ["V", "2c", 0, 0, 0.2327], ["O", "1a", 0, 0, 0], ["O", "6i", 0.1556, 0.8444, 0.3014]], "relaxed_in": "r²SCAN", "starting_structure": "a measured one from the Crystallography Open Database"}, "ground_state": {"method": "r²SCAN", "program": "dft", "energy_above_hull_meV_per_atom": 0, "magnetic_order": "none"}, "notes_on_the_results": {"notes": ["A polar vibration is so soft that the coupling depends on small errors in the forces. The lowest polar one lies at 28 cm⁻¹, and its kinetic energy is 93% Tl. Adding (2.5 meV)² to the square of each vibration's energy changes the coupling by more than our limit of 8%.", "ε∞ is 5.00 and ε₀ is 24.6, and 1/ε∞ − 1/ε₀, as a mean over directions, is 0.157. The longitudinal polar modes that screen most lie between 11 and 112 meV. One mean stands for them only roughly. Of all this, only ε∞ counts as a value.", "Electrons, at A: the conductivity mass is 1.8, and α uses ⟨√m⟩² = 1.8, over 2 bands. Summed over the polar modes, α is 5.40, and with a mean phonon of 26 meV the length √(ħ/2mω) is 9.0 Å. The polaron is bound by 154 meV, and its mass is 13. With the band's anisotropy, the coupling is taken to add to the polaron's mass as α = 6.07 would in a round band. The bands' mixing, which is left out, would make the polaron heavier. By direction and band, the masses run from about 0.60 to 7.8 or more, so one mass stands for them only roughly. The polaron's mass is unsure, since at so strong a coupling it rises steeply with any error in α, and the carrier may trap itself. None of these numbers for the electrons counts as a value, since they rest on that soft vibration.", "Holes, at Γ: the conductivity mass is 0.64, and α uses ⟨√m⟩² = 0.67. Summed over the polar modes, α is 3.30, and with a mean phonon of 26 meV the length √(ħ/2mω) is 14.8 Å. The polaron is bound by 90.4 meV, and its mass is 1.4. None of these numbers for the holes counts as a value, since they rest on that soft vibration."]}, "run_times": {"this_property": ["r²SCAN DFPT Γ-point phonons, permittivity and Born charges with their ground state (13 atoms, 100 k-points, further k-points of its own for the field's response): 59 s on 4 vCPUs (AMD EPYC 9R05).", "r²SCAN single point with band energies, 2 runs (13 atoms, 36 k-points, bands at 56 k-points): 12 to 14 s each on 4 vCPUs (AMD EPYC).", "Together these used 5.7 vCPU-minutes."]}}